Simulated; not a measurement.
{"material": "amorphous SiO₂/largely crystalline HfO₂ with an oxide layer of 50% Hg and 50% Mo", "family": "dipole layers between amorphous silica and largely crystalline hafnia", "design": {"dopant": "Mo", "codopant": "Hg", "share": 50}, "added_cations_1e14_per_cm2": {"Hg": 3.63, "Mo": 3.63}, "method": "Learned potentials made this structure. NEP89 quenched the two films, and PET-MAD relaxed them, and then, with every mass set to 25 u, melted the middle of the stack at 5000 K, held it at 3200 K for 4.5 ps, cooled it to 1400 K in 9 ps and then to 100 K, and relaxed it. r²SCAN at 500 eV (PAW, Γ point, dipole correction) then relaxed it for up to 12 steps, towards 0.12 eV/Å. Atoms tagged 0 stayed where the potentials put them, and those tagged 2 moved as one body. The undoped stacks' and crystalline oxides' values were calculated beforehand in the DFT code, with the same PAW files. A threshold shift is the vacuum step of a blank, which is the same stack with a layer of HfO₂, less this stack's.", "check_against_measurements": "This method missed its check: for six elements, differences between mean shifts were 0.32 V off, where 0.25 was allowed and predicting no change gives 0.44. That supports a large change's direction, and not its size. The other quantities are unchecked. No measured shift was compared for Hg. No measured shift was compared for Mo.", "limits": "There is no silicon channel, gate metal or fixed charge, and the layer was put at the interface by hand. The potentials have no explicit long-range electrostatics. PET-MAD's energies favour large dipoles more than r²SCAN's do, so it probably exaggerates differences between layers. The slab's free faces can set its gap. The melt's height is fixed by an assumed volume for each oxide, which the added thickness mostly repeats.", "note": "This is one small glass. Its step scatters from glass to glass by 0.6 to 1.2 V, depending on the layer, so only the mean of many is a prediction. A state's shares are as the DFT code divides it among the atoms, and another division would give other shares.", "zero_of_the_shifts": "The blank only adds HfO₂ to HfO₂, which should shift nothing, yet its vacuum step lies 0.26 ± 0.05 V from that of the stack with no layer, for an unknown cause. So the zero of these shifts is unsure by about that much, and those from the blank were mostly more negative than the measured ones.", "threshold_shift_of_all_cells_V": {"mean": -0.669, "standard_error": 0.073, "cells": 98, "mean_from_the_stack_with_no_layer": -0.416}, "r2SCAN": {"vacuum_step_hafnia_less_silica_eV": -0.507, "slab_gap_eV": 2.241, "highest_filled_state_shares": {"O": 0.86, "Si": 0.0, "Hf": 0.03, "Mo": 0.0, "Hg": 0.11}, "lowest_empty_state_shares": {"O": 0.4, "Si": 0.01, "Hf": 0.01, "Mo": 0.57, "Hg": 0.0}, "threshold_shift_V": -1.133, "largest_force_left_eV_per_angstrom": 0.098, "dopants": {"Hg": {"effective_coordination_number": 2.05, "oxygen_bond_angstrom": 1.999, "share_of_its_oxygens_on_Si": 0.62, "share_of_its_oxygens_on_Hf": 0.38}, "Mo": {"effective_coordination_number": 4.28, "oxygen_bond_angstrom": 1.812, "share_of_its_oxygens_on_Si": 0.21, "share_of_its_oxygens_on_Hf": 0.63}}, "Si_O_Si_bridges": 43, "oxygens_on_one_Si": 10, "O_O_bonds": 0}, "HSE06_on_that_structure": {"vacuum_step_hafnia_less_silica_eV": -0.56, "slab_gap_eV": 3.264}, "structure_from_the_learned_potentials": {"cell_angstrom": [10.5, 10.5, 30.0], "elements": "O O Si O Si O Si O O O O Si O Si O O Si O O O O O O Si O O O O Si O O O Si Si Si O O Si O O Si O Si O O Si Si O O Si O Si Si O Si Si O O O O O O O O O O O Si O O Si Si O O Hf Hf O O O Hf Hf O O O O Hf Hf O Hf O Hf Hf O O O O O O O Hf Hf O O O O O O O O O Hf Hf O O O Hf Hf O O Hf O Hf O O O O Hf O Hf Hf O Hf Hf O O O O O Hf O Hf O O O O O Mo Hg O O O O O O O Hg O O O Hg Mo Mo O Hg O O O Mo", "tags": "000011001110110101010000001100001000010110110011101011110100011001001010111221221112122122212111212211112111122112121222212221112221122212121221111111111111111111111111", "positions_angstrom": [[2.664, 7.051, 7.507], [5.564, 3.476, 7.979], [6.219, 0.589, 7.009], [2.446, 10.055, 8.919], [2.778, 2.331, 13.047], [5.968, 9.427, 9.65], [6.163, 3.412, 6.478], [1.375, 8.033, 5.474], [0.456, 10.244, 17.259], [6.768, 6.937, 10.143], [9.868, 8.298, 11.666], [8.824, 4.387, 7.296], [7.084, 0.821, 13.802], [5.191, 2.348, 11.403], [7.292, 1.156, 8.121], [10.0, 3.857, 12.3], [5.41, 6.345, 5.985], [4.186, 7.294, 9.748], [6.736, 7.254, 5.675], [0.242, 10.242, 10.155], [0.376, 8.959, 7.726], [8.032, 5.595, 7.976], [9.531, 3.603, 8.536], [0.558, 3.048, 8.558], [3.46, 4.846, 8.557], [6.916, 9.828, 6.274], [3.847, 1.633, 12.007], [6.121, 1.339, 10.549], [0.179, 8.973, 6.128], [4.008, 6.889, 5.291], [3.392, 2.081, 8.579], [5.607, 4.732, 5.661], [0.882, 4.164, 11.485], [7.649, 8.38, 6.466], [3.836, 6.4, 8.434], [9.908, 4.815, 6.156], [5.872, 1.86, 6.012], [9.57, 9.856, 11.188], [5.21, 6.528, 7.583], [1.258, 7.878, 9.911], [9.268, 4.312, 13.657], [7.77, 8.082, 8.076], [5.534, 8.019, 10.348], [9.372, 6.67, 9.776], [9.162, 8.438, 5.829], [3.307, 0.58, 7.956], [7.949, 6.803, 9.031], [9.936, 5.511, 14.587], [6.08, 3.049, 12.541], [0.934, 4.253, 6.05], [0.803, 5.802, 11.334], [4.21, 3.451, 8.842], [6.908, 0.289, 9.629], [4.795, 8.993, 14.559], [1.078, 9.288, 9.133], [5.295, 7.891, 13.491], [0.987, 2.714, 5.428], [4.631, 3.499, 10.394], [1.383, 4.032, 7.58], [1.86, 5.415, 5.417], [4.829, 0.07, 7.705], [0.995, 3.289, 10.106], [8.226, 10.24, 10.396], [2.594, 0.757, 6.501], [7.766, 3.491, 6.497], [7.898, 5.193, 13.44], [0.278, 0.039, 5.621], [2.464, 6.873, 5.887], [5.212, 8.312, 11.916], [0.528, 1.597, 7.81], [0.085, 7.121, 10.719], [1.073, 1.298, 6.28], [2.716, 4.609, 18.885], [2.22, 1.437, 19.428], [8.92, 5.29, 20.513], [2.498, 8.716, 24.289], [1.027, 8.719, 22.895], [2.524, 6.789, 20.322], [8.998, 8.728, 22.688], [2.5, 1.714, 24.288], [8.645, 8.639, 20.646], [10.166, 0.041, 21.022], [7.758, 6.935, 20.373], [1.352, 10.468, 24.709], [4.24, 4.093, 16.684], [2.499, 5.212, 24.286], [10.415, 3.466, 23.173], [10.171, 1.82, 19.093], [7.752, 5.218, 24.273], [3.797, 6.965, 24.658], [5.162, 6.967, 23.183], [3.756, 1.856, 20.611], [3.796, 10.466, 24.664], [5.305, 4.89, 19.165], [2.45, 3.488, 20.98], [2.082, 6.475, 17.38], [8.998, 1.717, 22.691], [5.646, 0.564, 16.851], [1.03, 5.215, 22.89], [5.16, 10.467, 23.185], [3.759, 5.201, 20.557], [7.691, 9.546, 17.812], [4.587, 10.458, 20.941], [1.453, 3.238, 17.295], [3.744, 8.721, 22.703], [2.06, 9.025, 19.515], [7.553, 3.502, 21.035], [5.022, 3.474, 21.116], [10.267, 7.261, 17.258], [6.274, 8.718, 22.889], [5.163, 3.466, 23.182], [1.073, 3.375, 19.464], [10.116, 3.425, 21.036], [6.276, 1.715, 22.896], [10.232, 7.024, 21.011], [10.417, 6.967, 23.171], [3.832, 8.535, 20.432], [9.049, 6.97, 24.641], [6.606, 10.465, 24.707], [7.751, 8.718, 24.274], [9.002, 5.219, 22.688], [9.411, 9.093, 17.004], [1.352, 3.467, 24.709], [9.047, 10.47, 24.651], [3.748, 1.714, 22.702], [9.94, 8.784, 19.106], [0.77, 0.05, 19.174], [4.922, 8.974, 18.711], [7.754, 1.716, 24.279], [10.414, 10.47, 23.176], [3.796, 3.462, 24.658], [6.285, 0.188, 18.694], [8.814, 1.672, 20.562], [6.276, 5.218, 22.888], [6.607, 3.47, 24.704], [1.354, 6.964, 24.704], [4.903, 6.942, 21.079], [9.047, 3.468, 24.644], [0.883, 7.126, 19.14], [3.748, 5.213, 22.702], [0.913, 6.742, 15.661], [1.03, 1.718, 22.894], [6.608, 6.969, 24.702], [7.566, 10.361, 20.454], [0.05, 5.219, 19.231], [7.388, 6.405, 16.038], [2.62, 4.558, 16.952], [4.814, 8.722, 16.612], [9.558, 0.267, 12.553], [5.114, 2.06, 19.114], [6.98, 7.755, 13.667], [3.588, 2.833, 14.35], [4.604, 6.491, 13.84], [2.0, 5.102, 15.303], [2.136, 3.695, 12.377], [1.786, 10.026, 14.153], [9.411, 7.992, 15.035], [1.551, 1.328, 13.384], [8.988, 2.882, 14.407], [5.252, 4.74, 13.203], [6.449, 3.546, 19.541], [8.168, 6.744, 14.597], [1.826, 8.214, 14.864], [4.638, 1.69, 15.6], [7.478, 1.942, 18.975], [7.775, 4.544, 18.84], [9.135, 0.137, 15.39], [8.721, 1.071, 14.003]]}, "structure_after_r2SCAN": {"cell_angstrom": [10.5, 10.5, 30.0], "elements": "O O Si O Si O Si O O O O Si O Si O O Si O O O O O O Si O O O O Si O O O Si Si Si O O Si O O Si O Si O O Si Si O O Si O Si Si O Si Si O O O O O O O O O O O Si O O Si Si O O Hf Hf O O O Hf Hf O O O O Hf Hf O Hf O Hf Hf O O O O O O O Hf Hf O O O O O O O O O Hf Hf O O O Hf Hf O O Hf O Hf O O O O Hf O Hf Hf O Hf Hf O O O O O Hf O Hf O O O O O Mo Hg O O O O O O O Hg O O O Hg Mo Mo O Hg O O O Mo", "tags": "000011001110110101010000001100001000010110110011101011110100011001001010111221221112122122212111212211112111122112121222212221112221122212121221111111111111111111111111", "positions_angstrom": [[2.664, 7.051, 7.507], [5.564, 3.476, 7.979], [6.219, 0.589, 7.009], [2.446, 10.055, 8.919], [2.846, 2.251, 13.016], [5.975, 9.427, 9.61], [6.163, 3.412, 6.478], [1.375, 8.033, 5.474], [1.018, 10.21, 16.735], [6.786, 6.93, 10.126], [9.884, 8.26, 11.648], [8.824, 4.387, 7.296], [7.121, 0.681, 13.711], [5.241, 2.335, 11.388], [7.292, 1.156, 8.121], [10.09, 3.745, 12.266], [5.41, 6.345, 5.985], [4.193, 7.299, 9.733], [6.736, 7.254, 5.675], [0.257, 10.212, 10.146], [0.376, 8.959, 7.726], [8.032, 5.595, 7.976], [9.531, 3.603, 8.536], [0.558, 3.048, 8.558], [3.46, 4.846, 8.557], [6.916, 9.828, 6.274], [3.908, 1.583, 11.946], [6.197, 1.338, 10.551], [0.179, 8.973, 6.128], [4.008, 6.889, 5.291], [3.392, 2.081, 8.579], [5.607, 4.732, 5.661], [0.968, 4.113, 11.481], [7.649, 8.38, 6.466], [3.836, 6.4, 8.434], [9.908, 4.815, 6.156], [5.872, 1.86, 6.012], [9.583, 9.815, 11.166], [5.21, 6.528, 7.583], [1.282, 7.848, 9.897], [9.32, 4.276, 13.577], [7.77, 8.082, 8.076], [5.556, 8.017, 10.306], [9.406, 6.653, 9.751], [9.162, 8.438, 5.829], [3.307, 0.58, 7.956], [7.974, 6.801, 9.028], [10.066, 5.433, 14.48], [6.114, 3.014, 12.552], [0.934, 4.253, 6.05], [0.825, 5.755, 11.327], [4.21, 3.451, 8.842], [6.934, 0.272, 9.619], [4.862, 9.053, 14.406], [1.092, 9.263, 9.132], [5.397, 7.901, 13.419], [0.987, 2.714, 5.428], [4.676, 3.489, 10.382], [1.383, 4.032, 7.58], [1.86, 5.415, 5.417], [4.829, 0.07, 7.705], [1.046, 3.266, 10.084], [8.245, 10.174, 10.356], [2.594, 0.757, 6.501], [7.766, 3.491, 6.497], [8.024, 5.231, 13.281], [0.278, 0.039, 5.621], [2.464, 6.873, 5.887], [5.248, 8.308, 11.86], [0.528, 1.597, 7.81], [0.117, 7.082, 10.713], [1.073, 1.298, 6.28], [3.447, 4.689, 18.337], [2.939, 1.441, 19.002], [9.659, 5.332, 20.038], [3.276, 8.768, 23.798], [1.806, 8.771, 22.404], [3.25, 6.817, 19.837], [9.777, 8.779, 22.197], [3.278, 1.766, 23.797], [9.333, 8.722, 20.158], [10.933, 0.095, 20.523], [8.508, 6.975, 19.944], [2.131, 10.519, 24.218], [4.854, 4.291, 16.013], [3.277, 5.264, 23.795], [11.194, 3.517, 22.682], [10.892, 1.864, 18.599], [8.531, 5.269, 23.782], [4.575, 7.016, 24.167], [5.94, 7.018, 22.692], [4.486, 1.925, 20.129], [4.574, 10.517, 24.172], [6.05, 4.885, 18.614], [3.233, 3.565, 20.464], [2.632, 6.488, 16.83], [9.777, 1.768, 22.2], [6.299, 0.503, 16.565], [1.809, 5.266, 22.399], [5.938, 10.518, 22.694], [4.532, 5.244, 20.023], [8.327, 9.446, 17.791], [5.414, 10.524, 20.38], [2.189, 3.178, 16.872], [4.523, 8.772, 22.212], [2.78, 9.052, 18.977], [8.316, 3.568, 20.578], [5.805, 3.54, 20.622], [10.763, 7.224, 16.898], [7.053, 8.769, 22.398], [5.941, 3.517, 22.691], [1.812, 3.41, 18.988], [10.892, 3.46, 20.56], [7.055, 1.766, 22.405], [10.985, 7.067, 20.522], [11.196, 7.018, 22.68], [4.487, 8.541, 20.018], [9.828, 7.021, 24.15], [7.384, 10.516, 24.216], [8.53, 8.769, 23.783], [9.781, 5.27, 22.197], [9.919, 9.069, 16.709], [2.13, 3.518, 24.218], [9.826, 10.521, 24.16], [4.527, 1.765, 22.211], [10.7, 8.833, 18.685], [1.473, 0.09, 18.645], [5.584, 8.93, 18.361], [8.532, 1.767, 23.787], [11.192, 10.521, 22.684], [4.575, 3.514, 24.167], [6.874, 0.211, 18.493], [9.558, 1.727, 20.101], [7.055, 5.269, 22.397], [7.386, 3.522, 24.213], [2.133, 7.015, 24.213], [5.629, 6.978, 20.583], [9.825, 3.52, 24.153], [1.587, 7.166, 18.681], [4.527, 5.264, 22.211], [1.245, 6.622, 15.253], [1.809, 1.769, 22.402], [7.386, 7.02, 24.211], [8.275, 10.486, 20.191], [0.796, 5.236, 18.764], [7.606, 6.419, 15.915], [3.215, 4.582, 16.425], [5.177, 8.759, 16.381], [9.585, 0.262, 12.493], [5.795, 2.134, 18.628], [7.077, 7.784, 13.59], [3.66, 2.572, 14.367], [4.747, 6.505, 13.844], [2.342, 5.012, 14.854], [2.244, 3.651, 12.349], [1.854, 9.913, 13.783], [9.605, 7.994, 14.794], [1.568, 1.287, 13.225], [8.897, 2.879, 14.317], [5.344, 4.724, 13.237], [7.211, 3.588, 19.065], [8.326, 6.771, 14.452], [1.948, 8.009, 14.172], [5.011, 1.548, 15.471], [8.168, 1.944, 18.545], [8.564, 4.554, 18.365], [9.232, 0.149, 15.31], [8.735, 1.052, 13.936]]}, "run_times": ["melt and quench of 2 cells with the learned potential PET-MAD, 64 runs (168 atoms): 3,523 to 6,731 s each on 4 vCPUs (AMD EPYC, Intel Xeon).", "r²SCAN relaxation, 121 runs (168 atoms): 166 to 1,417 s each on 16 vCPUs (AMD EPYC, Intel Xeon).", "HSE06 single point, 3 runs (168 atoms): 482 to 1,076 s each on 16 vCPUs (AMD EPYC, Intel Xeon)."]}